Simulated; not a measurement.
{"formula": "PrInO3", "space_group": "Pnma", "property": "point defect", "of": {"defect": "Zr on Pr's site"}, "method": {"name": "r²SCAN supercell at one k-point, searched from several starting structures in PBEsol, relaxed in VASP, given its energies by single points in our DFT code, corrected for its size, and set against HSE06's band edges", "program": "VASP 6.6.1 for the supercells' structures, with our DFT code for their energies, our DFT code for the band edges and the permittivity, and pydefect 0.10.1 for the correction", "known_error": "Twenty donors' levels were 0.15 eV from measured ones on average, but the seven deeper than 0.1 eV were 0.4 off and the worst 1.4; formation energies were 0.5 eV off for Schottky and Frenkel pairs, nearly all in halides, and a like calculation of neutral oxygen vacancies was 0.8 eV off. All those tests but the oxygen vacancies' had VASP's energies for the supercells, and not our DFT code's. The cells weren't relaxed again in our DFT code, which would usually change the energies only slightly."}, "notes": ["Charges from +1 to −1 were calculated, in a supercell of 80 atoms whose images lie 11.4 Å apart. There, at one mean-value k-point, away from Γ, VASP relaxed eleven defect structures with PBEsol, and then, with r²SCAN, the best at each charge that the defect held. A relaxation stops, often at its first step in the second functional, once it is predicted to gain under 4 meV more in the first or 8 meV in the second, and that gain is counted. One that runs out of steps may have up to 50 meV left. The size correction (after Kumagai and Oba) uses a static permittivity of 18 to 22 by axis.", "Aligned by the mean electrostatic potential, HSE06's valence-band top lies 0.67 eV below r²SCAN's, and its conduction-band bottom 0.14 eV above r²SCAN's, whose gap is 3.40 eV with the supercell's settings. The 4f electrons of Pr are held in the core, so any band edge, level or trapping that they would bring is left out. Unless it is said below, a deep level stays put while those edges move, so its depth changes by that edge's shift.", "The competing phases have Pr only as trivalent, so a real phase with another valence could raise the defect's least cost.", "The remaining notes are on the crystal's structure and ground state.", "Pr is calculated as trivalent, with its 4f electrons held in the core, so their moment and levels are left out. Its PAW file is pslibrary's, regenerated with an added f projector that was set by agreement with VASP.", "Pr's filled 4f level can really lie above the anions' bands, and narrow the gap greatly.", "The gap in r²SCAN is usually too narrow, unless a real 4f level lies inside it."], "caution": "Some of these results are doubtful; see the notes after them.", "structure": {"cell": {"a": 5.958, "b": 8.205, "c": 5.676}, "sites": [["Pr", "4c", 0.0606, 0.25, 0.4812], ["In", "4a", 0, 0, 0], ["O", "4c", 0.4526, 0.25, 0.6182], ["O", "8d", 0.1971, 0.5618, 0.6945]], "relaxed_in": "r²SCAN", "starting_structure": "a calculated one from the Materials Project"}, "values": {"host_band_gap_eV": 4.21, "stable_charges": [1, 0], "transition_levels": [{"charges": "+1/0", "above_valence_band_eV": 4.19, "below_conduction_band_eV": 0.01, "kind": "shallow donor"}], "formation_energy_with_fermi_level_at_valence_band_top_eV": {"+1": -1.51, "0": 2.68, "-1": 7.09}, "formation_energy_with_fermi_level_in_mid_gap_eV": 0.59, "growth_for_these_energies": {"favours_the_defect": "most", "chemical_potentials_from_elements_at_0_K_eV": {"Zr": -5.34, "Pr": -4.43}, "in_equilibrium_with": ["solid In₂O₃ from the Materials Project", "solid InO from Alexandria", "solid Pr₂Zr₂O₇ from the Materials Project"]}}, "ground_state": {"method": "r²SCAN", "program": "our DFT code", "energy_above_hull_meV_per_atom": 0, "magnetic_order_without_4f_moments": "none"}, "notes_on_the_results": {"notes": ["The formation energies and levels are from single points in our DFT code with r²SCAN, at the same k-point, on the structures that VASP relaxed: the perfect cell's and the defect's at charges of +1 and −1. The elements' energies are our DFT code's too, as the chemical potentials are. The structures, the spins, the orbitals that decide which states count and the band masses are VASP's. So are r²SCAN's own gap and band edges above. Our DFT code holds the 4f electrons of Pr in the core too, with an f projector that was set by agreement with VASP.", "The level (+1/0) is shallow: no deeper state of its electron was found by a search that began in PBEsol, and a hydrogen-like model with a calculated band mass of 0.41 free-electron masses binds it by roughly 0.014 eV. No negative state was found to be stable in the gap (though the crossing (+1/−1) lies only 0.09 eV inside the conduction band).", "At a charge of +1, it has 6 O at 2.11 to 2.29 Å, where Pr had 6 O at 2.36 to 2.67 Å.", "At a charge of −1 it or the atoms near it can rearrange, but the best such structure that was found misses being stable by 0.20 eV where it comes nearest: it has 6 O at 1.93 to 2.31 Å, where Pr had 6 O at 2.36 to 2.67 Å (of which 1 O is now 3.59 Å away), and lies 0.5 Å off the site, and one O atom has moved 1.4 Å towards the defect's site.", "Where Zr has a partly filled d or f shell, its levels are less sure, since r²SCAN misplaces such a shell. At a charge of −1 the extra electrons spread widely from each of the search's usual starting structures that settled in PBEsol, whose conduction band lies too low. So four distorted starting structures were relaxed again at a k-point where that band lies 0.60 eV higher. The lowest structure that kept those electrons localised was relaxed in r²SCAN at the usual k-point, and kept them there too.", "O₂ is taken as no richer than at 1000 K and 1 bar, and all else is at 0 K. With the Fermi level less than 1.51 eV above the valence-band top its energy is below zero, so it would form until it had pushed the Fermi level back.", "Only the nearest neighbours are listed, so longer bonds may be left out. HSE06 often makes so wide a gap too narrow, by a few tenths of an eV or, in the widest, by over 2 eV, so levels may lie further from one edge or both than is given, and one just inside the true gap may be missed. The edges' error also passes into the formation energies of charged states, and of those with a shallow or localised carrier.", "The remaining notes are on the crystal's structure and ground state.", "Learned potentials relaxed some other structures of this formula and put them higher, and DFT didn't calculate them, so one may still be lower."]}, "run_times": {"this_property": ["Our DFT code, r²SCAN single point (20 atoms, 36 k-points): 7 s on 4 vCPUs (AMD EPYC 9R45).", "Our DFT code, r²SCAN single point, 3 runs (80 atoms, 1 k-point): from 17 s to 43 s (charged cell) on 16 vCPUs (Intel Xeon), summing to 1.7 min.", "Our DFT code, HSE06 single point with band energies (20 atoms, 24 k-points, bands at 2 k-points): 57 s on 16 vCPUs (AMD EPYC).", "Our DFT code, r²SCAN single point with band energies (20 atoms, 64 k-points, bands at 4 k-points): 18 s on 4 vCPUs (Intel Xeon 6975P-C).", "Our DFT code, r²SCAN DFPT Γ-point phonons, permittivity and Born charges with their ground state (20 atoms, 36 k-points, 144-point k-mesh for the field's response in a reduced basis): 27 min on 4 vCPUs (Intel Xeon 6975P-C).", "pydefect, finite-size charge corrections, 14 runs: 2 to 3 s each on 4 vCPUs (AMD EPYC), summing to 33 s.", "Its runs, timed or not, include those on the perfect crystal, and any on an element, but not those behind its hull of competing phases."]}}